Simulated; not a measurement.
{"formula": "Bi2GaO5", "space_group": "C2/c", "property": "lattice thermal conductivity", "of": {"temperature_K": 300}, "method": {"name": "harmonic phonons by finite displacements in r²SCAN", "program": "Our DFT code for the forces and phonopy 4.13 for the interpolation, with our own scripts for the force constants and sums", "known_error": "In our tests of r²SCAN, 11 of 136 crystals with a measured structure had an imaginary mode, and in 7 crystals whose lowest mode was at 20i to 73i cm⁻¹, VASP's lay within 9 cm⁻¹ of it."}, "notes": ["The electrons are smeared by 0.15 eV, which weakens any anomaly that comes from the Fermi surface.", "In a metal an imaginary mode can depend on the functional: in our test on a compound without moments, one of about 70i cm⁻¹ in r²SCAN was a real 75 in PBEsol.", "The k-points can move a metal's low modes far: in our tests a denser mesh raised one by half in one metal, and made a large imaginary one real in another.", "The vibrations are calculated without spin–orbit coupling, which can shift them with such heavy atoms."], "caution": "Some of these results are doubtful; see the notes after them.", "structure": {"cell": {"a": 15.566, "b": 6.98, "c": 10.801, "beta": 122.36}, "sites": [["Bi", "8f", 0.0412, 0.2323, 0.4829], ["Bi", "8f", 0.1418, 0.3858, 0.8462], ["Ga", "8f", 0.1932, 0.1028, 0.3017], ["O", "8f", 0.0082, 0.3653, 0.88], ["O", "8f", 0.0942, 0.0259, 0.1156], ["O", "8f", 0.1335, 0.3068, 0.3359], ["O", "8f", 0.1861, 0.3561, 0.6849], ["O", "8f", 0.2128, 0.0905, 0.9326]], "relaxed_in": "r²SCAN", "starting_structure": "a calculated one from the Alexandria database"}, "values": {"conductivity_W_per_m_K": null}, "ground_state": {"method": "r²SCAN", "program": "our DFT code", "energy_above_hull_meV_per_atom": 87, "magnetic_order": "none"}, "notes_on_the_results": {"notes": ["No conductivity was calculated, since the Boltzmann equation needs every phonon to be real.", "The imaginary modes weren't calculated again with more k-points, although too few can make one where the bands are steep.", "There are imaginary modes at 6 of the 6 wavevectors that were calculated. The lowest calculated mode is 403i cm⁻¹ at Γ. It has 100% of its kinetic energy on O. O moves furthest. So the crystal, as calculated, would distort at 0 K.", "The remaining notes are on the crystal's structure and ground state.", "The ground state's Fermi level lies about 0.7 eV below a gap of about 2.3 eV, with 4 holes between them for every 32 atoms.", "By the formula's charges, its Bi has a partly filled s shell, so in the real crystal those ions may split into two valences and open a gap. In our tests BaBiO₃, SrBiO₃ and BiO₂ were metals with one Bi site, but had gaps in lower forms with two."]}, "run_times": {"this_property": ["Our DFT code, r²SCAN single point, 217 runs: from 26 s (32 atoms, 96 k-points) to 7.9 min (64 atoms, 48 k-points) on 16 vCPUs, summing to 9.2 h.", "phonopy, phonon spectrum and thermal properties from given force constants (32 atoms): 3 s on 4 vCPUs (AMD EPYC).", "phonopy, phonon density of states from given force constants (32 atoms): 3 s on 4 vCPUs (AMD EPYC).", "Together these used 147 vCPU-hours."]}}